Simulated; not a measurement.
{"formula": "Cs2SeO4", "space_group": "Pnma", "property": "lattice thermal conductivity", "of": {"temperature_K": 300}, "method": {"name": "the phonons' Boltzmann equation with three-phonon, four-phonon and isotope scattering, and wave-like tunnelling between branches, on forces from r²SCAN", "program": "The DFT code, phono3py 4.13 and FourPhonon 1.3, with our own scripts for the force constants", "known_error": "In our tests near 300 K, some in PBEsol, crystals that were too anharmonic for this method or had imaginary modes came out at 0.3 to 4 times the measured value."}, "notes": ["An element's sites are numbered in the order in which the structure lists them.", "Wavevectors q are in the reciprocal axes of the conventional cell.", "The remaining notes are on the crystal's structure and ground state.", "The gap in r²SCAN is typically 20 to 30% too narrow, by our tests."], "caution": "Some of these results are doubtful; see the notes after them.", "structure": {"cell": {"a": 8.415, "b": 6.436, "c": 11.296}, "sites": [["Cs", "4c", 0.0114, 0.25, 0.2028], ["Cs", "4c", 0.3264, 0.25, 0.9094], ["Se", "4c", 0.2649, 0.25, 0.5808], ["O", "4c", 0.2011, 0.25, 0.4422], ["O", "4c", 0.4605, 0.25, 0.5858], ["O", "8d", 0.1955, 0.0405, 0.6477]], "relaxed_in": "r²SCAN", "starting_structure": "a measured one from the Crystallography Open Database"}, "values": {"conductivity_W_per_m_K": null}, "ground_state": {"method": "r²SCAN", "program": "dft", "energy_above_hull_meV_per_atom": 0, "magnetic_order": "none"}, "notes_on_the_results": {"notes": ["The conductivity isn't settled, since at 300 K the calculated widths of its phonons are on average 21.7% of their frequencies, counting none as over 100%, and we trust this perturbation theory only up to 8%. Without four-phonon scattering, whose calculated rates are unsure once they are so high, the mean width would be 4.3%. The fitted force constants give no imaginary phonon.", "The solution itself came to 0.46 W/(m K), as a mean over directions. That and the figures below may be far off, and count as no values. In our tests, crystals that were too anharmonic mostly came out at 0.4 to 0.9 times their measured conductivities, but CuI at 4 times. The force constants were fitted to the forces in 50 randomly displaced supercells, with Born charges found by perturbation theory with r²SCAN.", "By direction, the solution came to 0.48 W/(m K) along a, 0.45 along b and 0.44 along c.", "The heat capacity is 1.52 MJ/(m³ K). In displacements as large as classical thermal motion's, the cubic forces are 19% of the harmonic ones. The strongest bonds set that figure, which says little of a loosely held atom. Over all the modes, most of which carry little heat, the phonons' widths are on average 21.7% of their frequencies, and would be 4.3% without four-phonon scattering. Four-phonon collisions make 34% of the scattering of those that carry the heat.", "Half of the heat is carried by phonons below 26 cm⁻¹, and nine tenths below 66, in a spectrum that reaches 890 and whose widest gap runs from 423 to 828. Half is carried by free paths of over 5.1 nm, in modes that hold 0.63% of the heat capacity. Half is carried by phonons that are faster than 1.5 km/s, and half by those that live longer than 3.3 ps. These medians follow whichever modes still carry the heat, so more scattering can raise them.", "By frequency, in steps of 50 cm⁻¹ from zero, the shares of the heat are 84, 10, 2, 0, 0, 0 and 1%, with 4% above 350. By branch, counted from the lowest at each wavevector, the first 6 carry 23, 25, 24, 4, 3 and 1%, and the other 78 together 21%.", "These are the 8 modes with the largest shares of the heat on this mesh of 175 wavevectors, each with its number of equivalent wavevectors, its frequency, speed and lifetime, and their joint share: branch 3 at q = (0, 0, 1/5), ×2, 18 cm⁻¹, 3.0 km/s, 12 ps, 5.8%; branch 3 at q = (1/5, 0, 0), ×2, 24 cm⁻¹, 2.9 km/s, 5.2 ps, 3.8%; branch 3 at q = (1/5, 0, 1/5), ×4, 29 cm⁻¹, 2.8 km/s, 3.5 ps, 3.6%; branch 2 at q = (0, 0, 1/5), ×2, 10 cm⁻¹, 1.7 km/s, 22 ps, 3.5%; branch 3 at q = (1/5, 1/7, 0), ×4, 32 cm⁻¹, 2.8 km/s, 3.4 ps, 3.5%; branch 1 at q = (1/5, 0, 0), ×2, 13 cm⁻¹, 1.6 km/s, 15 ps, 3.5%; branch 2 at q = (1/5, 0, 0), ×2, 13 cm⁻¹, 1.6 km/s, 12 ps, 2.7%; branch 3 at q = (0, 1/7, 0), ×2, 22 cm⁻¹, 2.7 km/s, 4.3 ps, 2.5%. The modes nearest Γ also stand for the longer waves that the mesh misses, so their shares, and those of the lowest frequencies, depend on the mesh. The four-phonon rates are sampled at random, so the lifetime and share of a mode that is scattered mostly that way can be far off.", "It would be 33% higher without four-phonon scattering, the same with one isotope of each element, and the same by relaxation times. Tunnelling between modes gives 59% of it, or 0.27 W/(m K), which is left out of the shares of the heat above. Our own correction for the longest sound waves, which phono3py's mesh samples poorly, gives 8% of the conductivity. In grains of 100 nm, whose walls scatter every phonon, it is 0.44 W/(m K), or 96% as much. That includes 0.27 W/(m K) of tunnelling, which was calculated again with the walls' scattering added to the modes' widths. Of the heat in those grains, tunnelling aside, half is carried below 28 cm⁻¹ and nine tenths below 68, and the lowest three branches carry 69%. With tunnelling, the conductivity within such a grain is 0.46 W/(m K) along a, 0.44 along b and 0.42 along c. Tunnelling isn't calculated again for the mean values without four-phonon scattering and with one isotope of each element, but is held at 0.27 W/(m K).", "By the fitted force constants, the lowest optical mode at Γ is 33 cm⁻¹, with 71% of its kinetic energy on Cs (39% on Cs2 and 32% on Cs1) and 20% on O (13% on O3); and the lowest mode of the waves that double the cell, at q = (0, 0, 1/2), is 22 cm⁻¹, moving the atoms mostly along b, with 64% of its kinetic energy on Cs (33% on Cs2 and 32% on Cs1), 19% on Se and 17% on O. Under 40 cm⁻¹ the fit can be off by tens of cm⁻¹, and can hide a weak instability. A mode can be low because its atoms are heavy, so these shares needn't show which atom is held most loosely.", "At 300 K its phonons are strongly damped. Heat then also shifts their frequencies, which is left out, and can change the value by a third or more.", "A separate calculation of its harmonic spectrum, by frozen waves, found no imaginary mode at its own wavevectors.", "The remaining notes are on the crystal's structure and ground state.", "Learned potentials relaxed some other structures of this formula and put them higher, and DFT didn't calculate them, so one may still be lower."]}, "run_times": {"this_property": ["Drawing of randomly displaced supercells: 2 s on 4 vCPUs (AMD EPYC).", "r²SCAN single point, 54 runs: from 9 s (84 atoms, 2 k-points) to 36 s (84 atoms, 2×2×2 k-mesh) on 16 vCPUs (AMD EPYC), summing to 18 min.", "r²SCAN DFPT permittivity and Born charges with their ground state (28 atoms, 18 k-points, further k-points of its own for the field's response): 22 s on 16 vCPUs (AMD EPYC).", "phono3py and FourPhonon, phonon Boltzmann transport with three-phonon scattering and randomly sampled four-phonon processes, after a fit of force constants to given forces (28 atoms, 175 three-phonon q-points): 5.3 min on 16 vCPUs (Intel Xeon).", "Together these used 6.2 vCPU-hours."]}}